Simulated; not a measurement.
{"formula": "CrSiSe2F", "space_group": "P4/mmm", "property": "magnetic ground state among collinear orders", "method": {"name": "r²SCAN", "program": "dft", "known_error": "On metals of V to Ni other than oxides and halides in our tests, it told rightly whether a magnet has a net moment or is an antiferromagnet in 82 of 96, made strong magnets' net moments 14% too large on average, and gave moments to 13 of 22 that have no magnetic order. Its competing phases and elements may have used any of our builds. Put on one zero, their energies agreed within 0.13 meV per atom in nine of ten, but about one magnetic run in fifty ended in another state."}, "notes": ["The moments are spins alone, and a site's is that within a sphere whose radius is about 0.4 of its atom's shortest bond.", "Plain r²SCAN's moments in the antiferromagnetic metals that we tested were about right where the measured ones are large, but 1 to 2 μB too high where those are about 2 μB or less. Plain r²SCAN also gives moments, small or large, to many metals that have no magnetic order.", "Without a U, r²SCAN can turn an insulating sulfide or selenide with moments into a metal, as r²SCAN did GaV₄S₈ in our tests, though most such metals had no gap in HSE06 either."], "caution": "Some of these results are doubtful; see the notes after them.", "structure": {"cell": {"a": 4.885, "c": 3.685}, "sites": [["Cr", "1a", 0, 0, 0], ["Si", "1d", 0.5, 0.5, 0.5], ["Se", "2e", 0, 0.5, 0.5], ["F", "1c", 0.5, 0.5, 0]], "relaxed_in": "r²SCAN", "starting_structure": "a calculated one from the Alexandria database"}, "values": {"magnetic_order": "antiferromagnetic", "kind_of_order_is_decided_in_this_method": false, "net_moment_μB_per_formula_unit": 0.0, "site_moments_μB": {"Cr": [4.12, -4.12]}, "list_of_orders": [{"order": "the ground state's order (spins opposed in all of the Cr–Cr pairs at 3.70 Å, all at 4.88 Å and none at 6.13 Å)", "energy_meV_per_magnetic_atom": -2.2}, {"order": "parallel spins", "energy_meV_per_magnetic_atom": 0}, {"order": "spins opposed in all of the Cr–Cr pairs at 3.70 Å, 3/4 at 4.88 Å and 1/4 at 6.13 Å", "energy_meV_per_magnetic_atom": 58}, {"order": "spins opposed in none of the Cr–Cr pairs at 3.70 Å, half at 4.88 Å and half at 6.13 Å", "energy_meV_per_magnetic_atom": 137}, {"order": "spins opposed in none of the Cr–Cr pairs at 3.70 Å, all at 4.88 Å and all at 6.13 Å", "energy_meV_per_magnetic_atom": 259}]}, "ground_state": {"method": "r²SCAN", "program": "dft", "energy_above_hull_meV_per_atom": 692}, "notes_on_the_results": {"notes": ["By their coarse meshes of k-points, the list's energies can be several meV off.", "The magnetic order is undecided, since the lowest states are too close to rank with confidence. One of them has a net moment of 4.1 μB per formula unit, and the values are for another. Spins are opposed in all of the Cr–Cr pairs at 3.69 Å and in all at 4.88 Å. The spins form alternating (111) layers, 2.5 Å apart. The pairs that Se bridges at over 140° are Cr–Se–Cr at 6.12 Å (180°), all parallel.", "This is the lowest state found from 12 collinear starts. The list's distances and energies, per Cr, are from rougher runs with fewer k-points, on the structure relaxed from parallel spins. With the two compared states relaxed and with the full k-points, this state lies 2.2 meV per Cr below parallel spins. The list leaves out further states, from +137 up."]}}